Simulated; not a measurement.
{"formula": "TiO2", "space_group": "I4_1/amd", "property": "a dopant's or impurity's charge states, levels and formation energy", "of": {"defect": "As on Ti's site"}, "series": ["Guests on Ti's site in TiO2 (I4_1/amd)", "As on Ti's site in different crystals"], "results": {"r²SCAN": {"method": {"name": "r²SCAN supercell at one k-point, searched from several starting structures in PBEsol, corrected for its size, and set against HSE06's band edges, with the energies of the states that are stable or nearly so from a larger supercell of 144 atoms", "program": "VASP 6.6.1 for the supercells and the alignment of the band edges, and our DFT code for the host's permittivities, gap in HSE06 and competing phases, with our own scripts for the search, the relaxations and the size correction", "known_error": "As it's run here, 16 levels of single donors were 0.12 eV from measured ones on average, or 39% of their mean depth. It gave no value for 4 more, which may be the harder ones. The tests of the method as it's run here weren't blind: the calculation, and our rules for which values count, were refined after results on those cases had been seen, though nothing was fitted to them. With earlier builds and no larger supercell, a blind test missed our pass mark on 20 donors, whose depths were 0.15 eV from measured ones on average (75% of the mean depth). Formation energies were checked only for 8 interstitial 3d metals in Si, and were 0.43 eV (16%) from measured ones on average, and mostly too low.", "formation_energies": "They are VASP's, all raised by 0.14 eV, which is our DFT code's difference from it on single points at a charge of +1, each with its own elements. That is because VASP's PAW files here are lighter."}, "values": {"host_band_gap_in_HSE06_eV": 3.63, "stable_charges": [1, -1], "transition_levels": [{"charges": "+1/-1", "above_valence_band_eV": 3.32, "below_conduction_band_eV": 0.31}], "formation_energy_with_fermi_level_at_valence_band_top_eV": {"+1": -2.33, "0": 1.22, "-1": 4.31}, "formation_energy_with_fermi_level_in_mid_gap_eV": -0.51, "growth_for_these_energies": {"favours_the_defect": "most", "chemical_potentials_from_elements_at_0_K_eV": {"As": -1.21, "Ti": -7.4}, "in_equilibrium_with": ["solid As₂O₃ from the Materials Project", "solid TiAs₂O₇ from the Materials Project"]}}, "bader_charges": {"method": "Bader's partition of r²SCAN's density in our DFT code, on VASP's structures and spins, in units of e. They are usually much smaller than formal charges.", "by_the_cell's_charge": {"+1": {"guest": 2.93, "atom_that_it_replaces": 2.37, "nearest_neighbours": [{"element": "O", "count": 6, "mean_charge": -1.21, "in_the_perfect_crystal": -1.19}]}, "−1": {"guest": 2.03, "atom_that_it_replaces": 2.37, "nearest_neighbours": [{"element": "O", "count": 6, "mean_charge": -1.17, "in_the_perfect_crystal": -1.19}]}}}, "second_code": {"method": "Our DFT code repeated the stable states in r²SCAN as single points on VASP's structures and spins, with its own PAW files and its own energies of the elements. It then searched each for a lower electronic state, with the spin free and the atoms held. The structures, the band edges, any change in a larger supercell and any hydrogen-like estimate are taken from the first calculation, so those aren't checked.", "levels_above_valence_band": {"(+1/−1)": {"VASP_eV": 3.32, "dft_eV": 3.31, "difference_as_percent_of_the_gap": -0.1}}, "formation_energy_from_the_elements_in_mid_gap": {"VASP_eV": 5.53, "dft_eV": 5.68, "difference_as_percent": 2.6}, "search_by_charge": {"+1": "It found no state more than 0.05 eV lower.", "−1": "It found no state more than 0.05 eV lower."}}}, "HSE06": {"method": {"name": "HSE06 supercell at one k-point, with the atoms relaxed from where r²SCAN left them after a search in PBEsol, and corrected for its size, with r²SCAN's changes of energy in a larger supercell of 144 atoms", "program": "Our DFT code, after the semilocal runs in VASP 6.6.1, with our own scripts for the search, the relaxations and the size correction", "known_error": "As it's run here, 19 levels of single donors were 0.10 eV from measured ones on average, or 32% of their mean depth. It gave no value for 1 more, which may be the harder ones. The tests of the method as it's run here weren't blind: the calculation, and our rules for which values count, were refined after results on those cases had been seen, though nothing was fitted to them. With an earlier build of VASP, no larger supercell and the atoms held, a blind test missed our pass mark on 20 donors, whose depths were 0.13 eV from measured ones on average (59% of the mean depth)."}, "values": {"host_band_gap_eV": 3.67, "stable_charges": [1, -1], "transition_levels": [{"charges": "+1/-1", "above_valence_band_eV": 3.48, "below_conduction_band_eV": 0.19}]}}, "DD-RSH-CAM": {"method": {"name": "DD-RSH-CAM supercell at one k-point, with the atoms relaxed from where r²SCAN left them after a search in PBEsol, and corrected for its size, with r²SCAN's changes of energy in a larger supercell of 144 atoms", "program": "Our DFT code, after the semilocal runs in VASP 6.6.1, with our own scripts for the search, the relaxations and the size correction", "known_error": "As it's run here, 20 levels of single donors were 0.15 eV from measured ones on average, or 50% of their mean depth, and mostly too deep. The tests of the method as it's run here weren't blind: the calculation, and our rules for which values count, were refined after results on those cases had been seen, though nothing was fitted to them. With an earlier build of VASP, no larger supercell and the atoms held, a blind test missed our pass mark on 17 donors, whose depths were 0.19 eV from measured ones on average (79% of the mean depth)."}, "values": {"host_band_gap_eV": 4.66, "stable_charges": [1, -1], "transition_levels": [{"charges": "+1/-1", "above_valence_band_eV": 4.13, "below_conduction_band_eV": 0.53}]}}}, "formation_energy_from_the_elements_in_mid_gap": {"about": "The guest comes from its element at 0 K, and any atom that it replaces returns to its own, so no compound limits their chemical potentials. The Fermi level is in the middle of HSE06's gap, and each method has its own lowest charge there. The elements have r²SCAN's structures and magnetic orders in each method, but for weak moments and moves worth under 0.05 eV, and any change that r²SCAN found in a larger supercell is added in each. Unless it's noted otherwise, the r²SCAN and rev-vdW-DF2 values are VASP's, shifted by our DFT code's difference from it on single points in r²SCAN. The HSE06 value comes from the same code and supercells as its levels, with no dispersion forces. The rev-vdW-DF2 value comes from single points in VASP on r²SCAN's structures and spins, at each charge within 0.5 eV of the lowest in r²SCAN. HSE06's and rev-vdW-DF2's formation energies haven't been checked against measurements. HSE06's value rests on elemental Ti, and a hybrid is poorly suited to a metal with partly filled d bands.", "r²SCAN": {"program": "VASP, shifted towards our DFT code", "charge": 1, "energy_eV": 5.68}, "HSE06": {"program": "our DFT code", "charge": 1, "energy_eV": 5.52, "by_charge_with_fermi_level_at_valence_band_top_eV": {"+1": 3.68, "−1": 10.63}}, "rev-vdW-DF2": {"program": "VASP, shifted towards our DFT code", "charge": 1, "energy_eV": 5.5}, "agreement": {"on_the_sign": "they agree", "spread_eV": 0.18, "spread_as_percent_of_the_mean_size": 3}}, "explaining_quantities": {"about": "These are for the first supercell, and the charges that came out stable, except those whose energy is only an estimate. Each functional relaxes from the last one's structure, and stops once it's predicted to gain under 8 meV more (16 in r²SCAN, after its first step), so distances may be a few hundredths of an Å off its own minimum, or still the last one's. One k-point can split bonds that should be equal, by as much as 6% for a soft centre in a narrow gap, and so a splitting of that size doesn't show a real distortion. A guest's move off its site may be false too. Orbitals are Kohn–Sham ones at the supercell's one k-point, which misses the band edges, and count from that functional's own valence-band top with no correction for the cell's charge, so they aren't transition levels. The nearest atoms needn't all be bonded.", "host_band_edges_on_r²SCAN's_structure_with_the_mean_potentials_aligned": {"r²SCAN": {"valence_band_top_eV": 0.0, "conduction_band_bottom_eV": 2.51}, "HSE06": {"valence_band_top_eV": -0.63, "conduction_band_bottom_eV": 3.0}}, "host_static_permittivity_in_r²SCAN_principal_values": [27.2, 58.1, 58.1], "r²SCAN": {"moments_and_shares": "within VASP's atomic spheres", "nearest_atoms_of_the_replaced_atom_Å": {"O": [1.93, 1.93, 1.93, 1.93, 1.99, 1.99]}, "by_charge": {"+1": {"nearest_atoms_Å": {"O": [1.83, 1.83, 1.85, 1.85, 1.85, 1.85]}, "guest_off_its_site_Å": 0.0, "largest_move_of_a_host_atom_Å": 0.16, "the_cell's_moment_μB": 0, "highest_filled_orbital": {"eV": -0.05, "percent_on_the_guest": 0}, "lowest_empty_orbital": {"eV": 2.94, "percent_on_the_guest": 0}}, "-1": {"no_atom_moved_in_this_functional": true, "nearest_atoms_Å": {"O": [2.0, 2.0, 2.0, 2.01, 2.06, 2.07]}, "guest_off_its_site_Å": 0.0, "largest_move_of_a_host_atom_Å": 0.09, "the_cell's_moment_μB": 0, "highest_filled_orbital": {"eV": 1.74, "percent_on_the_guest": 21}, "lowest_empty_orbital": {"eV": 2.97, "percent_on_the_guest": 0}}}}, "HSE06": {"moments_and_shares": "Hirshfeld's and Voronoi's, in our DFT code", "nearest_atoms_of_the_replaced_atom_Å": {"O": [1.94, 1.94, 1.93, 1.93, 1.98, 1.98]}, "by_charge": {"+1": {"nearest_atoms_Å": {"O": [1.82, 1.83, 1.85, 1.85, 1.85, 1.85]}, "guest_off_its_site_Å": 0.01, "largest_move_of_a_host_atom_Å": 0.15, "the_cell's_moment_μB": 0, "highest_filled_orbital": {"eV": -0.06, "percent_on_the_guest": 0}, "lowest_empty_orbital": {"eV": 4.15, "percent_on_the_guest": 0}}, "-1": {"nearest_atoms_Å": {"O": [2.02, 2.02, 2.02, 2.03, 2.07, 2.08]}, "guest_off_its_site_Å": 0.0, "largest_move_of_a_host_atom_Å": 0.1, "the_cell's_moment_μB": 0, "highest_filled_orbital": {"eV": 1.97, "percent_on_the_guest": 22}, "lowest_empty_orbital": {"eV": 4.16, "percent_on_the_guest": 0}}}}, "DD-RSH-CAM": {"moments_and_shares": "Hirshfeld's and Voronoi's, in our DFT code", "nearest_atoms_of_the_replaced_atom_Å": {"O": [1.94, 1.94, 1.94, 1.94, 1.96, 1.96]}, "by_charge": {"+1": {"nearest_atoms_Å": {"O": [1.81, 1.81, 1.85, 1.85, 1.85, 1.85]}, "guest_off_its_site_Å": 0.0, "largest_move_of_a_host_atom_Å": 0.15, "the_cell's_moment_μB": 0, "highest_filled_orbital": {"eV": -0.07, "percent_on_the_guest": 0}, "lowest_empty_orbital": {"eV": 5.13, "percent_on_the_guest": 0}}, "-1": {"nearest_atoms_Å": {"O": [2.04, 2.04, 2.04, 2.05, 2.08, 2.09]}, "guest_off_its_site_Å": 0.0, "largest_move_of_a_host_atom_Å": 0.12, "the_cell's_moment_μB": 0, "highest_filled_orbital": {"eV": 2.22, "percent_on_the_guest": 23}, "lowest_empty_orbital": {"eV": 5.15, "percent_on_the_guest": 0}}}}}, "structure": {"host": {"relaxed_in": "r²SCAN", "relaxed_by": "our DFT code", "origin_choice": 2, "cell": {"a": 3.778, "c": 9.58}, "sites": [["Ti", "4a", 0, 0.75, 0.125], ["O", "8e", 0, 0.25, 0.0823]], "starting_structure": "a measured one from the Crystallography Open Database"}, "defect_in_r²SCAN": {"supercell_vectors_Å": [[0.0, 0.0, 9.58], [-7.555, 7.555, 0.0], [-9.444, -1.889, 4.79]], "the_16_nearest_atoms_from_the_guest_by_charge_Å": {"+1": [["O", 0.0, 0.0, -1.83], ["O", 0.0, 0.0, 1.83], ["O", 1.81, 0.0, 0.34], ["O", 0.0, 1.82, -0.33], ["O", -1.81, 0.0, 0.34], ["O", -0.01, -1.82, -0.33], ["Ti", 0.0, -1.91, -2.39], ["Ti", -0.01, 1.91, -2.39], ["Ti", 1.9, 0.0, 2.39], ["Ti", -1.91, 0.0, 2.39], ["Ti", 0.0, 3.76, 0.05], ["Ti", 3.76, 0.0, -0.04], ["Ti", -0.01, -3.76, 0.05], ["Ti", -3.77, 0.0, -0.04], ["O", -1.88, 1.86, -2.8], ["O", -1.86, 1.88, 2.8]], "-1": [["O", 1.94, -0.02, 0.46], ["O", 0.01, 1.95, -0.46], ["O", -0.02, -1.95, -0.46], ["O", -1.95, 0.02, 0.46], ["O", 0.0, 0.0, -2.06], ["O", 0.0, 0.0, 2.07], ["Ti", 1.89, -0.01, 2.4], ["Ti", 0.0, 1.89, -2.4], ["Ti", -1.9, 0.0, 2.4], ["Ti", 0.0, -1.9, -2.4], ["Ti", 3.79, 0.0, 0.02], ["Ti", 0.0, 3.8, -0.02], ["Ti", 0.0, -3.8, -0.02], ["Ti", -3.8, 0.0, 0.02], ["O", -1.9, -1.88, 2.8], ["O", 1.91, 1.87, 2.8]]}}}, "notes": {"on all the methods": ["Charges from +1 to −1 were calculated, in a supercell of 72 atoms whose images lie 9.6 Å apart. There, at one mean-value k-point, away from Γ, VASP relaxed 31 defect structures with PBEsol, and then, with r²SCAN, the best at each charge that the defect held. A relaxation stops, often at its first step in the second functional, once it is predicted to gain under 4 meV more in the first or 8 meV in the second (16 after its first step), and that gain is counted. One that runs out of steps may have up to 50 meV left. The size correction (after Kumagai and Oba) uses a static permittivity of 27 to 58 by axis. Of the structures in PBEsol, 20 began from random distortions, at charges of +1, 0 and −1, and one of these came to no usable end. Where PBEsol left other forms near the best there, the lowest few were relaxed in r²SCAN too. That stage found no clearly lower state that is counted.", "Only the nearest neighbours are listed, so longer bonds may be left out.", "Every value leaves out spin–orbit coupling, which in r²SCAN hardly changes the host's gap.", "The host was relaxed with its symmetry kept. On a coarser k-mesh that both codes took, VASP's gap with the supercell's PAW files differs from our DFT code's in HSE06 by −0.082 eV (−2.3%), and in DD-RSH-CAM by −0.095 eV (−2.1%). The conduction-band bottom is set by our DFT code's gap, so depths below it from VASP's cells would change by as much against VASP's own.", "DD-RSH-CAM's share of exact exchange comes from the electronic permittivity in r²SCAN, and wasn't made self-consistent. Fitted to the screening in the random-phase approximation on r²SCAN's bands, its inverse range is 1.39 Å⁻¹.", "The search can still miss a lower structure. In 91 settled defects of a random sample, twelve further random starting structures at each charge that they held lowered the least energy at some Fermi level by over 0.1 eV in 11, in r²SCAN's first supercell. The median of those falls was 0.4 eV (17% of the gap), and the largest 1.9 eV. Counting unstable charges too, 27 of 424 states fell by over 0.1 eV. This record's values include no such further random structures.", "To scale any error here, 0.1 eV is 2.8% of this crystal's gap in HSE06. The tests and other runs of ours that the methods' notes cite mostly used earlier builds of the programs."], "on r²SCAN": ["Aligned by the mean electrostatic potential, HSE06's valence-band top lies 0.63 eV below r²SCAN's, and its conduction-band bottom 0.49 eV above r²SCAN's, whose gap is 2.51 eV with the supercell's settings. Unless it is said below, a deep level stays put while those edges move, so its depth changes by that edge's shift.", "With r²SCAN, VASP also relaxed the states that are stable or nearly so in a larger supercell, of 144 atoms whose images lie 12.2 Å apart, and corrected them likewise. That changed their energies by +0.03 eV at +1, +0.01 eV at 0 and +0.01 eV at −1. The results include those changes, while the structures and the relaxation that follows a capture are the first cell's. Any other charge takes the change of the nearest one that was repeated. Counting from the valence-band top, the first cell alone gave (+1/−1) at 3.33 eV.", "The level (+1/−1) takes more than one electron at once (negative U), and there the charge 0 lies 0.23 eV higher.", "At a charge of +1, it has 6 O at 1.84 Å, where Ti had 6 O at 1.93 to 1.99 Å. At a charge of −1, it has 6 O at 2.00 to 2.07 Å, where Ti had 6 O at 1.93 to 1.99 Å.", "Of that relaxation, 0.26 eV is the correction for the cell's size, mostly for the ions' polarisation beyond it. The motion and its forces are only those within the cell. By the forces that set off that motion, the phonons' mean energy is 65 meV, and so the Huang–Rhys factor is 16. That makes the band 0.61 eV wide at half its height in the cold, and 0.66 eV at 300 K. The two states' parabolas cross 1.0 eV up, which is the classical barrier to capture without light. Any error in HSE06's gap passes into these energies. That isn't among the levels above, since the state at a charge of 0 misses being stable by 0.23 eV where it comes nearest. In that state, with one unpaired electron and 54% of the atoms' spin on one As and five Ti, it has 6 O at 1.90 Å, where Ti had 6 O at 1.93 to 1.99 Å. Stiff modes rule the phonons' mean energy, so the Huang–Rhys factor is a lower bound. The hole is taken from its band's edge, though by this method it first traps itself in this crystal, by 0.35 eV, which would lower the zero-phonon line by as much. In our tests of an earlier version of this method in GaN, emission peaks were 0.15 to 0.9 eV too low, or 4 to 26% of its gap.", "O₂ is taken as no richer than at 1000 K and 1 bar, and all else is at 0 K. With the Fermi level less than 2.33 eV above the valence-band top its energy is below zero, so it would form until it had pushed the Fermi level back.", "In such a compound of Ti, HSE06's gap may be too wide as well as too narrow, and the levels' depths err with it. The edges' error also passes into the formation energies of charged states, and of those with a shallow or localised carrier.", "The chemical potentials rest on energies at 0 K in r²SCAN, by our DFT code, of the elements, the host and any competing phases, each relaxed within its symmetry and searched for lower magnetic states in small cells. Those phases were picked from lists of known and predicted crystals by earlier calculations and learned potentials' estimates, so one may have been missed. Unmeasured cells that seem to be only the host with a little of the guest weren't counted."], "on HSE06": ["Our DFT code then relaxed the perfect cell and three of the defect's structures in HSE06, on the same lattice. The perfect cell's atoms moved by up to 0.01 Å, which gained 0.06 eV, and the defect's structures were given the same moves beforehand. The valence-band top and the gap of 3.67 eV are HSE06's by our DFT code for the crystal's own cell, whose atoms were relaxed likewise, but on a k-mesh and with its symmetry kept. That widened the gap by 0.04 eV.", "At each structure's end our DFT code searched for a lower electronic state, with the net spin free. The atoms were held in that search, so it can miss a state that is lower only once they have moved. For the states that count it found none more than 0.03 eV lower.", "With r²SCAN, VASP also relaxed the states that are stable or nearly so in a larger supercell, of 144 atoms whose images lie 12.2 Å apart, and corrected them likewise. That changed their energies by +0.03 eV at +1, +0.01 eV at 0 and +0.01 eV at −1. HSE06 wasn't run in that cell, and its energies at those charges are given the same changes. Any other charge takes the change of the nearest one that was repeated.", "As the Fermi level rises through the gap, the defect's charge goes from +1 to −1. (+1/−1) lies 3.48 eV above the valence-band top and 0.19 eV below the conduction-band bottom. It takes more than one electron at once (negative U), and there the charge 0 lies 0.19 eV higher by a hydrogen-like estimate.", "Counting from the valence-band top, the study from r²SCAN's energies, in HSE06's gap of 3.63 eV on r²SCAN's structure, has (+1/−1) at 3.32 eV.", "At a charge of +1, it has 6 O at 1.82 to 1.85 Å, where Ti had 6 O at 1.94 to 1.97 Å. At a charge of −1, it has 6 O at 2.02 to 2.08 Å, where Ti had 6 O at 1.94 to 1.97 Å.", "The defect's own relaxation in HSE06 gained 0.01 eV at +1, 0.01 eV at 0 and 0.03 eV at −1.", "In such a compound of Ti, HSE06's gap may be too wide as well as too narrow, and the levels' depths err with it."], "on DD-RSH-CAM": ["Our DFT code then relaxed the perfect cell and three of the defect's structures in DD-RSH-CAM, on the same lattice. The perfect cell's atoms moved by up to 0.02 Å, which gained 0.19 eV, and the defect's structures were given the same moves beforehand. The valence-band top and the gap of 4.66 eV are DD-RSH-CAM's by our DFT code for the crystal's own cell, whose atoms were relaxed likewise, but on a k-mesh and with its symmetry kept. That widened the gap by 0.09 eV. DD-RSH-CAM's share of exact exchange falls from 100% at short range to 17% at long range, which is the inverse of the crystal's electronic permittivity, and is half way between at 0.3 Å. Where a band edge is made of d levels whose shell isn't full, DD-RSH-CAM's gap can be far too wide: by 1 to 3 eV in the monoxides from MnO to NiO (Liu et al., 2020, J. Phys.: Condens. Matter 32, 015502). In our tests it is 0.7 eV too wide in TiO₂, whose shell is empty, and in LiCoO₂, whose cobalt has no moment, it is 6.5 eV where HSE06 gives 4.2.", "At each structure's end our DFT code searched for a lower electronic state, with the net spin free. The atoms were held in that search, so it can miss a state that is lower only once they have moved. For the states that count it found none more than 0.03 eV lower.", "With r²SCAN, VASP also relaxed the states that are stable or nearly so in a larger supercell, of 144 atoms whose images lie 12.2 Å apart, and corrected them likewise. That changed their energies by +0.03 eV at +1, +0.01 eV at 0 and +0.01 eV at −1. DD-RSH-CAM wasn't run in that cell, and its energies at those charges are given the same changes. Any other charge takes the change of the nearest one that was repeated.", "As the Fermi level rises through the gap, the defect's charge goes from +1 to −1. (+1/−1) lies 4.13 eV above the valence-band top and 0.53 eV below the conduction-band bottom. It takes more than one electron at once (negative U), and there the charge 0 lies 0.52 eV higher by a hydrogen-like estimate.", "Counting from the valence-band top, the study from r²SCAN's energies, in HSE06's gap of 3.6 eV, has (+1/−1) at 3.32 eV. That puts (+1/−1) 0.31 eV below HSE06's conduction-band bottom.", "At a charge of +1, it has 6 O at 1.81 to 1.85 Å, where Ti had 6 O at 1.94 to 1.96 Å. At a charge of −1, it has 6 O at 2.04 to 2.09 Å, where Ti had 6 O at 1.94 to 1.96 Å.", "The defect's own relaxation in DD-RSH-CAM gained 0.02 eV at +1, 0.02 eV at 0 and 0.06 eV at −1."]}, "run_times": ["HSE06 single point, with a search for lower states, in our DFT code (72 atoms): 349 s on 8 vCPUs (AMD EPYC).", "HSE06 relaxation, with a search for lower states, in our DFT code (72 atoms): 170 s on 8 vCPUs (AMD EPYC).", "HSE06 band edges of the host in our DFT code (6 atoms): 8 s on 16 vCPUs (AMD EPYC).", "HSE06 relaxation of the host's own cell in our DFT code (6 atoms): 70 s on 8 vCPUs (Intel Xeon).", "HSE06 band edges of the host in our DFT code (6 atoms): 18 s on 8 vCPUs (AMD EPYC).", "HSE06 relaxation, with a search for lower states, in our DFT code, 3 runs (72 atoms): 14 to 17 s each on one H200.", "DD-RSH-CAM single point, with a search for lower states, in our DFT code (72 atoms): 396 s on 8 vCPUs (AMD EPYC).", "DD-RSH-CAM relaxation, with a search for lower states, in our DFT code (72 atoms): 197 s on 8 vCPUs (AMD EPYC).", "DD-RSH-CAM band edges of the host in our DFT code (6 atoms): 13 s on 16 vCPUs (AMD EPYC).", "DD-RSH-CAM relaxation of the host's own cell in our DFT code (6 atoms): 35 s on 8 vCPUs (AMD EPYC).", "DD-RSH-CAM band edges of the host in our DFT code (6 atoms): 32 s on 8 vCPUs (AMD EPYC).", "DD-RSH-CAM relaxation, with a search for lower states, in our DFT code, 3 runs (72 atoms): 25 to 34 s each on one H200.", "HSE06 single point of a reference in our DFT code, 2 runs (2 atoms): 37 to 57 s each on 8 vCPUs (AMD EPYC).", "r²SCAN single point, with a search for lower states, in our DFT code, 3 runs (72 atoms): 30 to 36 s each on 8 vCPUs (AMD EPYC).", "r²SCAN single point of a reference in our DFT code, 2 runs (2 atoms): 6 s each on 8 vCPUs (AMD EPYC)."]}